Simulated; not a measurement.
{"formula": "Ra2EuNbO6", "space_group": "Fm-3m", "property": "effective masses", "method": {"name": "r²SCAN without spin–orbit coupling or phonons, as the bare bands' conductivity masses, averaged over each edge's carriers at 300 K", "program": "The DFT code and BoltzTraP2 26.3.1"}, "notes": ["The distance to the next band is the least at one k-point, among the states within 0.1 eV of the edge.", "The masses are averaged over magnetic domains.", "Spin–orbit coupling on its heavy atoms can change the masses markedly.", "The moments are held in their order, which a real crystal may have lost at 300 K. Another order, even of nearly the same energy, can halve or double a heavy mass.", "Values are capped at 50 mₑ. A heavier mass is only rough, and the interpolation's noise can make it far too light.", "The remaining notes are on the crystal's structure and ground state.", "Nearly all the compounds of Ra from which the hull is built are copies of like elements' compounds, so a missing competing phase is likelier than usual.", "r²SCAN puts Eu's filled 4f levels too high, which narrows the gap of a compound of divalent Eu or closes it, and its volume can be 5% too small. It also binds trivalent Eu too weakly, by about 0.6 eV for each Eu atom beyond its usual error, in our test against measurement.", "Beside the open 4f shell of trivalent Ce, Eu or Yb, the gap in r²SCAN usually opens at the 4f levels, and was 4 to 8 times too narrow in our tests on five oxides.", "r²SCAN can choose the wrong magnetic order, or give one to a crystal that really has none."], "caution": "Some of these results are doubtful; see the notes after them.", "values": {"electron_mass_mₑ": "over 50", "electron_density_of_states_mass_mₑ": 21, "effective_density_of_conduction_states_at_300_K_per_cm3": 2.5e+21, "distance_to_the_next_conduction_band_of_its_spin_eV": 2.3, "hole_mass_mₑ": 7.0, "hole_density_of_states_mass_mₑ": 5.8, "effective_density_of_valence_states_at_300_K_per_cm3": 3.5e+20, "distance_to_the_next_valence_band_of_its_spin_eV": 0.0}, "structure": {"cell": {"a": 8.616}, "sites": [["Ra", "8c", 0.25, 0.25, 0.25], ["Eu", "4a", 0, 0, 0], ["Nb", "4b", 0.5, 0.5, 0.5], ["O", "24e", 0.2674, 0, 0]], "relaxed_in": "r²SCAN", "starting_structure": "a guess, made by putting other elements into another crystal's structure, with its cell estimated from like compounds, by learned potentials and a fit to DFT's volumes"}, "ground_state": {"method": "r²SCAN", "program": "dft", "energy_above_hull_meV_per_atom": 0, "magnetic_order": "antiferromagnetic", "kind_of_order_is_decided_in_this_method": false}, "notes_on_the_results": {"notes": ["Electrons: 56 mₑ in all directions. Their density-of-states mass, with all bands and valleys, is 21.2 mₑ. At the edge's own wavevector, the next band of its spin lies 2.68 eV higher. Among the states within 0.1 eV of the edge, that vertical distance falls to about 2.30 eV.", "The gap of these bands, 0.70 eV, is well under HSE06's, 3.60, so their edges may be other states than the real ones, or have other shapes.", "The magnetic cell is twice as large as the crystal's primitive cell. That folds the bands, so the next band can be the same one, brought from another wavevector.", "The remaining notes are on the crystal's structure and ground state.", "The crystal's relaxation began in space group I4/m with 10 atoms in the primitive cell, and ended within 0.03 Å of the higher symmetry of space group Fm-3m.", "Its Eu has a moment of about 6 μB, which marks it as trivalent, or nearly so. The real trivalent ion has no moment in its ground state, since its orbital moment, which is left out here, cancels its spin. r²SCAN also puts its one empty majority-spin 4f level at or just above the Fermi level, which closes any real gap or makes it far too narrow.", "The magnetic order is undecided, since the states that were compared may fill their orbitals differently.", "In its magnetic order, a distortion strains the crystal by up to 0.4%, which is averaged out in the structure that is given."], "on_the_method": {"known_error": "We have no test on magnets or on bands as narrow as its electrons' and holes', whose masses depend strongly on the functional, and whose real carriers often hop as small polarons."}}, "run_times": {"this_property": ["r²SCAN single point with band energies, 4 runs (20 atoms, 108 k-points, spin-polarised): from 1.7 min (bands at 320 k-points) to 3.8 min (bands at 99 k-points) on 16 vCPUs, summing to 12 min.", "BoltzTraP2, band interpolation and Boltzmann transport (20 atoms, 8 bands, 294 irreducible k-points): 5 s on 4 vCPUs (AMD EPYC).", "Together these used 3.1 vCPU-hours."]}}